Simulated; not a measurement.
{"formula": "WSeS", "space_group": "P-6m2", "property": "point defect", "of": {"defect": "interstitial H"}, "method": {"name": "DD-RSH-CAM supercell at one k-point, with the atoms held where r²SCAN+rVV10 left them after a search in PBEsol, and corrected for its size", "program": "VASP 6.6.1, with our DFT code for the band gap and the permittivities, and pydefect 0.10.1 for the correction", "known_error": "Hydrogen's levels were 0.13 eV from measured ones on average in eight semiconductors."}, "notes": ["Charges from +1 to −1 were calculated, in a supercell of 54 atoms whose images lie 9.7 Å apart. There, at one mean-value k-point, away from Γ, VASP relaxed 13 defect structures with PBEsol, and then, with r²SCAN+rVV10, the best at each charge that the defect held. A relaxation stops, often at its first step in the second functional, once it is predicted to gain under 4 meV more in the first or 8 meV in the second, and that gain is counted. One that runs out of steps may have up to 50 meV left. The size correction (after Kumagai and Oba) uses a static permittivity of 6.0 to 14.1 by axis.", "Only its likeliest places were calculated, so a lower one may have been missed. Only the nearest neighbours are listed, so longer bonds may be left out.", "A shallow level's depth isn't the hybrid's own, since the model takes its mass and permittivity from the study in r²SCAN.", "The remaining notes are on the crystal's structure and ground state.", "With spin–orbit coupling a gap in r²SCAN+rVV10 is usually too narrow, so it needn't be nearer the real one than the gap without."], "caution": "The crystal's structure or ground state is in some doubt; see the notes after the results.", "values": {"host_band_gap_eV": 1.25, "stable_charges": [1, 0], "transition_levels": [{"charges": "+1/0", "above_valence_band_eV": 1.19, "below_conduction_band_eV": 0.05, "kind": "shallow donor"}]}, "structure": {"cell": {"a": 3.232, "c": 12.826}, "sites": [["W", "1a", 0, 0, 0], ["W", "1d", "1/3", "2/3", 0.5], ["Se", "2g", 0, 0, 0.3682], ["S", "2h", "1/3", "2/3", 0.1203]], "relaxed_in": "r²SCAN+rVV10", "starting_structure": "a calculated one from the Alexandria database"}, "ground_state": {"method": "r²SCAN+rVV10", "program": "our DFT code", "energy_above_hull_meV_per_atom": 13, "magnetic_order": "none"}, "notes_on_the_results": {"notes": ["VASP then ran DD-RSH-CAM on two of the defect's structures and on the perfect cell, with the atoms held. Those are the states that were stable in r²SCAN or might become so, and the hybrid hasn't tested any other charge. The valence-band top is the perfect cell's highest level, moved by r²SCAN's step from its k-point to the true top, and the gap of 1.2 eV is DD-RSH-CAM's by our DFT code. These values leave out spin–orbit coupling, which narrows the ground state's gap by 0.11 eV. DD-RSH-CAM's share of exact exchange falls from 100% at short range to 9% at long range, which is the inverse of the crystal's electronic permittivity, and is half way between at 0.4 Å. Where a band edge is made of d levels whose shell isn't full, DD-RSH-CAM's gap can be far too wide: by 1 to 3 eV in the monoxides from MnO to NiO (Liu et al., 2020, J. Phys.: Condens. Matter 32, 015502). In our tests it is 0.7 eV too wide in TiO₂, whose shell is empty, and in LiCoO₂, whose cobalt has no moment, it is 6.5 eV where HSE06 gives 4.2.", "As the Fermi level rises through the gap, the defect's charge goes from +1 to 0. (+1/0) is shallow: no deeper state of its electron was found, and a hydrogen-like model with a calculated band mass of 0.44 free-electron masses binds it by roughly 0.053 eV. No negative state was found to be stable in the gap.", "Counting from the valence-band top, the study from r²SCAN+rVV10's energies, in HSE06's gap of 1.2 eV, has (+1/0) shallow, about 0.053 eV from the conduction-band bottom by a hydrogen-like model.", "At a charge of +1, it has 3 W at 1.87 to 1.90 Å.", "The remaining notes are on the crystal's structure and ground state.", "The crystal's relaxation began in space group P3m1 with 6 atoms in the primitive cell, and ended within 0.03 Å of the higher symmetry of space group P-6m2.", "At its size, the gap in r²SCAN+rVV10 is typically 20 to 40% too narrow, by our tests, and can be under half the real one."]}, "run_times": {"this_property": ["Our DFT code, r²SCAN DFPT permittivity and Born charges with their ground state (6 atoms, 300 k-points, further k-points of its own for the field's response): 14 s on 16 vCPUs (AMD EPYC).", "Our DFT code, RPA@r²SCAN dielectric matrix at one q-point with its ground state (6 atoms, 9 k-points, 1,041 empty bands, 150 eV screening cutoff): 14 s on 16 vCPUs (AMD EPYC).", "Our DFT code, DD-RSH-CAM single point, 2 runs (6 atoms, 243 k-points): 35 to 55 s each on 16 vCPUs (AMD EPYC).", "Our DFT code, DD-RSH-CAM's screened stand-in single point with band energies (6 atoms, 243 k-points, bands at 1 k-point): 45 s on 16 vCPUs (AMD EPYC).", "Our DFT code, r²SCAN single point, 2 runs (6 atoms): 5 s (98 k-points) and 6 s (432 k-points) on 4 vCPUs (AMD EPYC).", "Our DFT code, r²SCAN single point with band energies, 3 runs (6 atoms): from 6 s (243 k-points, bands at 4 k-points) to 14 s (300 k-points, bands at 124 k-points) on 4 vCPUs (AMD EPYC), summing to 28 s.", "Our DFT code, HSE06 single point with band energies (6 atoms, 243 k-points, bands at 1 k-point): 45 s on 16 vCPUs (AMD EPYC).", "Our DFT code, HSE06 single point (6 atoms, 243 k-points): 25 s on 16 vCPUs (AMD EPYC).", "Our DFT code, r²SCAN DFPT Γ-point phonons, permittivity and Born charges with their ground state (6 atoms, 300 k-points, further k-points of its own for the field's response): 20 s on 16 vCPUs (AMD EPYC).", "pydefect, finite-size charge corrections, 19 runs: 2 to 6 s each on 4 vCPUs, summing to 47 s.", "Its runs, timed or not, include those on the perfect crystal, and the semilocal search for the defect's structures."]}}